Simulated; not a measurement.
{"formula": "NiSnTaO6", "space_group": "P4_2nm", "property": "magnetocrystalline anisotropy and orbital moments", "method": {"name": "r²SCAN with spin–orbit coupling", "program": "dft", "known_error": "Our tests hardly cover such a crystal, and so don't give its error."}, "notes": ["The finest k-mesh has 216 points, with a smearing of 0.05 eV.", "The anisotropy is for 0 K, and includes the dipolar energy.", "An element's sites are numbered as they come in the structure.", "The remaining notes are on the crystal's structure and ground state.", "In our tests on oxides, the gap in r²SCAN with a U missed measured ones by 0.5 eV on average, and was about as often too wide as too narrow.", "r²SCAN+U can choose the wrong magnetic order, or give one to a crystal that really has none."], "caution": "Some of these results are doubtful; see the notes after them.", "structure": {"cell": {"a": 4.704, "c": 9.103}, "sites": [["Ni", "2a", 0, 0, 0], ["Sn", "2a", 0, 0, 0.3329], ["Ta", "2a", 0, 0, 0.6646], ["O", "4c", 0.1877, 0.1877, 0.8354], ["O", "4c", 0.1951, 0.1951, 0.1599], ["O", "4c", 0.1965, 0.1965, 0.5067]], "relaxed_in": "r²SCAN+U (U = 2.4 eV on Ni)", "starting_structure": "a calculated one from the Alexandria database"}, "values": {"spin_magnetisation_T": 0.12}, "ground_state": {"method": "r²SCAN+U", "program": "dft", "energy_above_hull_meV_per_atom": 105, "magnetic_order": "ferromagnetic"}, "notes_on_the_results": {"notes": ["These values may be far off, even in sign, since it is an insulator whose Ni has 4 of one spin's d orbitals, and 3 of the other's, over 80% full.", "The anisotropy is from self-consistent runs with spin–orbit coupling, since second variation fails for it. In r²SCAN, without the coupling, the spin moments within atomic spheres are Ni 0.96, O1 −0.03, O3 0.05 μB. This calculation leaves out the U, so its moments and gap differ from the ground state's. Without spin–orbit coupling, and on a rough k-mesh, the gap is about 0.2 eV. With the coupling, the narrowest in the self-consistent runs is 0.21 eV.", "The easy axis comes out as c. Spins at right angles to it, along a, cost 0.247 meV per magnetic atom more, so K = 0.393 MJ/m³, to within about 0.001 from the k-points. In our tests on insulators semilocal functionals have missed by as much as this K, so which direction is easiest is in some doubt.", "No orbital moments are given, since they come from second variation, which fails for this crystal.", "The anisotropy field 2|K|/M would be 8.5 T and the hardness 6.07, but no field, magnetic hardness or energy product is given as a value where μ₀M is under 0.2 T."]}, "run_times": {"this_property": ["r²SCAN single point with force-theorem magnetic anisotropy, stopped by an error (18 atoms, 64 k-points, spin-polarised): 36 s on 16 vCPUs (AMD EPYC).", "r²SCAN single point (18 atoms, 64 k-points, spin-polarised): 54 s on 4 vCPUs (AMD EPYC).", "pymatgen, Ewald sums of magnetic dipoles: 1 s on 4 vCPUs (AMD EPYC).", "r²SCAN+SOC single point, 8 runs (18 atoms): from 57 s to 4.3 min (both of those: 64 k-points) on 16 vCPUs (AMD EPYC), summing to 20 min.", "Together these used 5.6 vCPU-hours."]}}